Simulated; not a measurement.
{"formula": "Ba2GeO4", "space_group": "P2_1/c", "property": "point defect", "of": {"defect": "Ba vacancy", "site": ["Ba", "4e", 0.3192, 0.658, 0.5793]}, "method": {"name": "HSE06 supercell at one k-point, with the atoms held where r²SCAN left them after a search in PBEsol, and corrected for its size", "program": "VASP 6.6.1, with our DFT code for the band gap and the permittivities, and pydefect 0.10.1 for the correction", "known_error": "This sort of defect wasn't checked systematically, but donors' levels deeper than 0.1 eV were 0.3 eV from measured ones on average, and anion vacancies' 0.5 eV; it binds localised holes less deeply than our study in r²SCAN, by up to 2 eV in the widest gaps."}, "notes": ["Only the nearest neighbours are listed, so longer bonds may be left out.", "The remaining notes are on the crystal's structure and ground state.", "The gap in r²SCAN is typically 20 to 30% too narrow, by our tests."], "caution": "Some of these results are doubtful; see the notes after them.", "values": {"host_band_gap_eV": 5.83, "stable_charges": [2, 0, -2], "transition_levels": [{"charges": "+2/0", "above_valence_band_eV": 0.41, "below_conduction_band_eV": 5.41}, {"charges": "0/-2", "above_valence_band_eV": 1.3, "below_conduction_band_eV": 4.52}]}, "structure": {"cell": {"a": 6.01, "b": 7.61, "c": 11.832, "beta": 118.13}, "sites": [["Ba", "4e", 0.0355, -0.0012, 0.3028], ["Ba", "4e", 0.3192, 0.658, 0.5793], ["Ge", "4e", 0.336, 0.2209, 0.5805], ["O", "4e", 0.1459, 0.1805, 0.1399], ["O", "4e", 0.231, 0.1826, 0.9269], ["O", "4e", 0.299, 0.5074, 0.073], ["O", "4e", 0.3457, 0.7222, 0.3249]], "relaxed_in": "r²SCAN", "starting_structure": "a calculated one from the Alexandria database"}, "ground_state": {"method": "r²SCAN", "program": "our DFT code", "energy_above_hull_meV_per_atom": 0, "magnetic_order": "none"}, "notes_on_the_results": {"notes": ["Charges from +2 to −2 were calculated, in a supercell of 56 atoms whose images lie 9.7 Å apart. There, at one mean-value k-point, away from Γ, VASP relaxed 42 defect structures with PBEsol, and then, with r²SCAN, the best at each charge that the defect held. A relaxation stops, often at its first step in the second functional, once it is predicted to gain under 4 meV more in the first or 8 meV in the second, and that gain is counted. One that runs out of steps may have up to 50 meV left. The size correction (after Kumagai and Oba) uses a static permittivity of 13 to 21 by axis. Of two sites it is on the one that is lowest at a charge of −2, by 0.78 eV in PBEsol. Its other charges were started only there, and on another site its levels may differ.", "VASP then ran HSE06 on five of the defect's structures and on the perfect cell, with the atoms held. Those are the states that were stable in r²SCAN or might become so, and the hybrid hasn't tested any other charge. The valence-band top is the perfect cell's highest level, moved by r²SCAN's step from its k-point to the true top, and the gap of 5.8 eV is HSE06's by our DFT code.", "A hybrid can put a charge's structures and spins in another order than r²SCAN does, and tends to favour bonds between anions. So any other one that r²SCAN had relaxed was to be repeated too, if by r²SCAN's differences of energy it would come within 0.2 eV of being stable in HSE06, or within 0.8 eV where it has more such bonds than r²SCAN's choice. None came so near.", "As the Fermi level rises through the gap, the defect's charge goes from +2 to 0, then −2. (+2/0) lies 0.41 eV above the valence-band top and 5.41 eV below the conduction-band bottom. It takes more than one electron at once (negative U), and there the charge +1 lies 0.31 eV higher. (0/−2) lies 1.30 eV above the valence-band top and 4.52 eV below the conduction-band bottom. It takes more than one electron at once (negative U), and there the charge −1 lies 0.19 eV higher.", "At a charge of −2, its 6 nearest O (at first 2.55 to 3.06 Å away) move by 0.1 to 0.4 Å outwards. At a charge of 0, its 6 nearest O (at first 2.55 to 3.06 Å away) move by 0.1 to 0.3 Å outwards, and two O have formed a bond of 1.52 Å. At a charge of +2, one O atom nearby moves 2.5 Å, into the empty site, and then has 2 O at 1.47 to 1.50 Å.", "At a charge of +1, HSE06 leaves a force of 1.7 eV/Å, net of any in the perfect cell, on an atom of a localised state that misses being stable by 0.31 eV, so that state might gain up to some tenths of an eV by relaxing. With self-interaction taken out, the study in r²SCAN traps a hole 1.62 eV from the valence-band top, at a charge of −1. Methods can differ by half an eV or more on such a carrier, even on one structure.", "Where this defect's charge is +2 or +1, an atom has left its site, or a carrier lies some way off, so the defect has no clear centre. The size correction's point charge is then put at whichever of several places, among the defect's parts, makes the correction largest. One point charge describes so extended a defect only roughly, so those energies and their levels are less sure.", "At a charge of +2 and 0 at least one starting structure didn't settle, or rearranged the whole cell, and is left out. At a charge of 0 or above, the vacancy's holes can bond the anions around it in many ways. So further starting structures brought those anions together, or moved one towards the empty site. The most promising new structures, if any, were also relaxed in r²SCAN, and count where it finds them clearly lower. A still lower one isn't ruled out.", "In the study in r²SCAN, the last hole at a charge of +2 is bound hardly more deeply, if at all, than one that traps itself in the perfect crystal, which gains 0.92 eV with its self-interaction avoided. So it may belong or pass to the host, and that charge may not be stable. HSE06 often makes so wide a gap too narrow, by a few tenths of an eV or, in the widest, by over 2 eV, so levels may lie further from one edge or both than is given, and one just inside the true gap may be missed."]}, "run_times": {"this_property": ["Our DFT code, r²SCAN single point (28 atoms, 24 k-points): 15 s on 4 vCPUs (AMD EPYC).", "Our DFT code, HSE06 single point with band energies (28 atoms, 12 k-points, bands at 1 k-point): 2.2 min on 16 vCPUs (AMD EPYC).", "Our DFT code, r²SCAN single point with band energies (28 atoms, 40 k-points, bands at 4 k-points): 11 s on 16 vCPUs (AMD EPYC).", "Our DFT code, r²SCAN DFPT Γ-point phonons, permittivity and Born charges with their ground state (28 atoms, 24 k-points, further k-points of its own for the field's response): 2.0 min on 16 vCPUs (AMD EPYC).", "pydefect, finite-size charge corrections, 49 runs: 2 to 6 s each on 4 vCPUs, summing to 1.9 min.", "Its runs, timed or not, include those on the perfect crystal, and the semilocal search for the defect's structures."]}}